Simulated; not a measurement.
{"material": "amorphous Hf₀.₉Dy₀.₁O₁.₉₅ on InP", "family": "amorphous insulators on silicon, germanium and other cubic channels", "design": {"channel": "InP", "host": "Hf", "guest": "Dy", "share": 0.1, "nitrogen": 0}, "what": "one periodic stack of amorphous Hf₀.₉Dy₀.₁O₁.₉₅ and InP(001), with two interfaces", "formula": "Dy4Hf40In48O98P40", "method": "A stack is periodic, with two abrupt interfaces on InP(001), and has no native oxide, interlayer, hydrogen or fixed charge. Both of the channel's faces end in In. The insulator has just enough extra anions to take the electrons of the faces' cut bonds. The insulator was melted and quenched between the faces by the learned potential PET-MAD, with every mass set to 25 u, under restraints that keep the channel whole, its back bonds free of anions, the anions apart and the film unpolarised. Then r²SCAN relaxed it for up to about eight steps at one k-point, with the channel's inner planes held, and lined up the two sides by the potentials at their atoms. The insulator's edges are medians over 6 cells of the glass alone, which PET-MAD quenched and r²SCAN relaxed. They are from PBE0 with 1/ε∞ of exact exchange, in one snapshot of PET-MAD's zero-point and 300 K vibrations. The channel's edges are HSE06's at r²SCAN's lattice, with the valence edge raised as spin–orbit coupling raises r²SCAN's. The code is our DFT code, but for the channel's lattice and spin–orbit shift and the glass's ε∞, which are VASP's.", "check_against_measurements": {"summary": "This method failed its check, against internal photoemission from one group on 12 channels and photoemission from seven groups on silicon. Between channels, a change in the insulator's conduction edge over the channel's valence edge was 0.68 eV off (root mean square), where 0.5 was allowed and predicting no change gives 0.70. A change of insulator was 0.69 eV off for electrons, against 0.64, and 0.87 for holes, against 0.92. Without silica, both were about twice as far off as predicting no change. Against internal photoemission, the conduction edges of insulators other than silica lay 0.5 eV too low on silicon, on average, and 0.5 eV too high on germanium. Barriers for holes were 0.7 eV too high on average, and Al₂O₃'s and HfO₂'s on silicon 0.9 to 2.3 eV too high. Nine of the alloy channels weren't compared, SiGe among them. The channel's gap, which the barrier for electrons subtracts, is unchecked, as are the density, the permittivity and the bonds.", "properties": {}}, "known_limit": "Where our DFT code holds a lanthanide's 4f shell in the core, it uses pslibrary's PAW files with an added f projector. That projector was set by agreement with VASP, so a repeat in VASP isn't wholly independent.", "caveats": ["The potential feels no long-range field, and it sets where the ions near the interface end up, and so the interface's dipole. Melting eight pairs again in r²SCAN moved their mean barriers by up to 0.7 eV, and the standard errors leave that out.", "A stack has a gap if r²SCAN gives it over 0.3 eV at its one k-point. The others are averaged in, and the mean is unsound if they are the majority.", "The learned potential treated Dy as Y. DFT has Dy with its 4f shell in the core, so the edges leave out any 4f levels.", "By our own rule, a cell is partly crystallised if its cations' strongest Bragg peak is over half a perfect crystal's. Glassy ones have 0.15 to 0.4 of it, and some lie between.", "The hybrid's gaps of these glasses can miss those of real films by about 2 eV either way. Silica's is 9.9 eV against a measured 8.9 (Afanas'ev and Stesmans, 2000)."], "this_stack": {"electron_barrier_ev": 2.696, "hole_barrier_ev": 1.992, "r2scan_gap_at_one_k_point_ev": 1.78}, "mean_of_all_stacks": {"electron_barrier_ev": 2.571, "hole_barrier_ev": 2.119, "percent_with_a_gap": 100.0}, "partly_crystallised": false, "strongest_bragg_peak_of_the_cations": 0.249, "mean_atom_of_the_channel_faces": {"bonds_to_insulator_anions": 2.375, "bonds_to_insulator_cations": 0.0, "bonds_along_the_face": 0.0, "share_with_under_four_bonds": 0.0}, "largest_force_left_ev_angstrom": 0.034, "quench_ps": 13.8, "structure_from_learned_potential": {"lattice_angstrom": [[11.81, 0.0, 0.0], [0.0, 11.81, 0.0], [0.0, 0.0, 31.049]], "sites_fractional": [["In", 0.9819, 0.9717, 0.4743], ["In", 0.2451, 0.2379, 0.4678], ["In", 0.0181, 0.5223, 0.4805], ["In", 0.25, 0.7574, 0.4646], ["In", 0.4944, 0.9883, 0.49], ["In", 0.7328, 0.2273, 0.4806], ["In", 0.461, 0.4865, 0.4875], ["In", 0.7437, 0.74, 0.4699], ["P", 0.1188, 0.3788, 0.4294], ["P", 0.3757, 0.1084, 0.4286], ["P", 0.114, 0.8738, 0.4225], ["P", 0.379, 0.6183, 0.4292], ["P", 0.6167, 0.3764, 0.4338], ["P", 0.8724, 0.1237, 0.4319], ["P", 0.6138, 0.8774, 0.4317], ["P", 0.881, 0.6201, 0.4273], ["In", 0.9966, 0.2496, 0.3812], ["In", 0.2479, 0.0002, 0.3791], ["In", 0.9939, 0.7439, 0.3776], ["In", 0.2485, 0.4975, 0.3803], ["In", 0.4988, 0.2487, 0.3834], ["In", 0.7448, 0.9983, 0.3821], ["In", 0.5016, 0.7498, 0.3809], ["In", 0.7437, 0.4941, 0.3831], ["P", 0.125, 0.125, 0.3328], ["P", 0.375, 0.375, 0.3328], ["P", 0.125, 0.625, 0.3328], ["P", 0.375, 0.875, 0.3328], ["P", 0.625, 0.125, 0.3328], ["P", 0.875, 0.375, 0.3328], ["P", 0.625, 0.625, 0.3328], ["P", 0.875, 0.875, 0.3328], ["In", 0.0, 0.0, 0.2853], ["In", 0.25, 0.25, 0.2853], ["In", 0.0, 0.5, 0.2853], ["In", 0.25, 0.75, 0.2853], ["In", 0.5, 0.0, 0.2853], ["In", 0.75, 0.25, 0.2853], ["In", 0.5, 0.5, 0.2853], ["In", 0.75, 0.75, 0.2853], ["P", 0.125, 0.375, 0.2377], ["P", 0.375, 0.125, 0.2377], ["P", 0.125, 0.875, 0.2377], ["P", 0.375, 0.625, 0.2377], ["P", 0.625, 0.375, 0.2377], ["P", 0.875, 0.125, 0.2377], ["P", 0.625, 0.875, 0.2377], ["P", 0.875, 0.625, 0.2377], ["In", 0.0, 0.25, 0.1902], ["In", 0.25, 0.0, 0.1902], ["In", 0.0, 0.75, 0.1902], ["In", 0.25, 0.5, 0.1902], ["In", 0.5, 0.25, 0.1902], ["In", 0.75, 0.0, 0.1902], ["In", 0.5, 0.75, 0.1902], ["In", 0.75, 0.5, 0.1902], ["P", 0.125, 0.125, 0.1426], ["P", 0.375, 0.375, 0.1426], ["P", 0.125, 0.625, 0.1426], ["P", 0.375, 0.875, 0.1426], ["P", 0.625, 0.125, 0.1426], ["P", 0.875, 0.375, 0.1426], ["P", 0.625, 0.625, 0.1426], ["P", 0.875, 0.875, 0.1426], ["In", 0.003, 0.9952, 0.0925], ["In", 0.2554, 0.2501, 0.0915], ["In", 0.004, 0.4983, 0.0943], ["In", 0.2499, 0.7548, 0.0936], ["In", 0.5047, 0.9973, 0.0913], ["In", 0.7611, 0.2397, 0.0974], ["In", 0.5, 0.4979, 0.099], ["In", 0.7557, 0.7539, 0.0947], ["P", 0.1371, 0.3842, 0.0414], ["P", 0.3836, 0.1286, 0.0385], ["P", 0.1393, 0.8823, 0.0397], ["P", 0.3881, 0.6264, 0.0507], ["P", 0.6276, 0.3696, 0.0565], ["P", 0.8741, 0.1175, 0.0475], ["P", 0.6474, 0.886, 0.0436], ["P", 0.8936, 0.6372, 0.0483], ["In", 0.0065, 0.2421, 0.0046], ["In", 0.2419, 0.0292, 0.9861], ["In", 0.0499, 0.7318, 0.992], ["In", 0.2708, 0.5212, 0.9964], ["In", 0.539, 0.2429, 0.9991], ["In", 0.7608, 0.0088, 0.9806], ["In", 0.5362, 0.7319, 0.0076], ["In", 0.7398, 0.5139, 0.018], ["Hf", 0.6955, 0.5042, 0.5478], ["Hf", 0.7504, 0.3059, 0.9351], ["O", 0.2708, 0.9864, 0.8187], ["O", 0.5912, 0.3599, 0.7873], ["Hf", 0.5493, 0.5162, 0.9191], ["Hf", 0.5137, 0.2736, 0.6433], ["O", 0.7887, 0.1111, 0.5422], ["O", 0.2635, 0.2924, 0.6827], ["O", 0.3816, 0.4382, 0.7423], ["Hf", 0.6777, 0.973, 0.7697], ["O", 0.3031, 0.3644, 0.8125], ["O", 0.5268, 0.4444, 0.5519], ["O", 0.8272, 0.9717, 0.8068], ["O", 0.587, 0.165, 0.5927], ["O", 0.7437, 0.2622, 0.8731], ["O", 0.1487, 0.0644, 0.6832], ["Hf", 0.8908, 0.6375, 0.8312], ["Hf", 0.7743, 0.2251, 0.5918], ["O", 0.7158, 0.4721, 0.8989], ["O", 0.1591, 0.2478, 0.5281], ["O", 0.1784, 0.066, 0.5947], ["O", 0.8496, 0.34, 0.8087], ["O", 0.9549, 0.9762, 0.5752], ["Hf", 0.9311, 0.8649, 0.7754], ["Hf", 0.7002, 0.4061, 0.8359], ["O", 0.1465, 0.647, 0.5], ["Hf", 0.4799, 0.5316, 0.7062], ["Hf", 0.8382, 0.5851, 0.9254], ["O", 0.8417, 0.8769, 0.501], ["O", 0.073, 0.7546, 0.7308], ["O", 0.9059, 0.2383, 0.9482], ["O", 0.6918, 0.1372, 0.7962], ["O", 0.6059, 0.9321, 0.549], ["Hf", 0.0008, 0.8244, 0.6023], ["Hf", 0.2467, 0.3678, 0.5633], ["O", 0.3845, 0.5317, 0.94], ["O", 0.8311, 0.4442, 0.9671], ["O", 0.1146, 0.1418, 0.9659], ["O", 0.9611, 0.7956, 0.8338], ["O", 0.7945, 0.7016, 0.8805], ["O", 0.6794, 0.3248, 0.6333], ["Hf", 0.5034, 0.245, 0.5411], ["Hf", 0.2446, 0.3361, 0.7539], ["O", 0.8445, 0.1329, 0.6386], ["Hf", 0.4376, 0.4617, 0.8081], ["O", 0.1011, 0.4691, 0.5438], ["O", 0.1523, 0.4847, 0.7175], ["O", 0.478, 0.8681, 0.8584], ["O", 0.1065, 0.041, 0.5158], ["Dy", 0.8838, 0.8698, 0.898], ["O", 0.2163, 0.4849, 0.6151], ["O", 0.3264, 0.5222, 0.5458], ["Hf", 0.0343, 0.5935, 0.7438], ["Hf", 0.9961, 0.1063, 0.9163], ["O", 0.972, 0.4375, 0.6429], ["O", 0.5592, 0.6649, 0.8834], ["O", 0.6941, 0.0753, 0.7135], ["Hf", 0.1816, 0.6323, 0.5638], ["O", 0.4623, 0.8016, 0.9555], ["O", 0.3033, 0.9928, 0.9274], ["O", 0.9074, 0.4937, 0.7246], ["O", 0.9306, 0.2861, 0.5737], ["Hf", 0.352, 0.961, 0.7649], ["O", 0.7024, 0.9496, 0.6249], ["O", 0.1462, 0.2692, 0.6105], ["O", 0.5078, 0.0103, 0.7643], ["O", 0.9223, 0.9814, 0.9564], ["O", 0.2263, 0.7617, 0.88], ["Hf", 0.9248, 0.331, 0.7504], ["Hf", 0.2418, 0.953, 0.5483], ["O", 0.3739, 0.599, 0.8404], ["O", 0.6287, 0.805, 0.7864], ["O", 0.0864, 0.3294, 0.7805], ["O", 0.4697, 0.443, 0.6471], ["Hf", 0.8045, 0.9978, 0.6725], ["O", 0.3753, 0.803, 0.7781], ["O", 0.0395, 0.2694, 0.7027], ["Hf", 0.3469, 0.8009, 0.6464], ["O", 0.5151, 0.6011, 0.7702], ["O", 0.8239, 0.7924, 0.5903], ["O", 0.6432, 0.5146, 0.7077], ["O", 0.4154, 0.0778, 0.5456], ["O", 0.0556, 0.9668, 0.7511], ["O", 0.0322, 0.5533, 0.8043], ["O", 0.582, 0.3648, 0.9522], ["Hf", 0.2668, 0.6073, 0.8974], ["O", 0.6803, 0.1679, 0.9685], ["O", 0.7784, 0.3069, 0.7177], ["O", 0.0205, 0.6444, 0.5893], ["Hf", 0.1181, 0.887, 0.6941], ["Hf", 0.4367, 0.5576, 0.5993], ["Dy", 0.7829, 0.4557, 0.6692], ["Hf", 0.0539, 0.1533, 0.5657], ["O", 0.8539, 0.0561, 0.883], ["O", 0.9324, 0.5211, 0.8794], ["O", 0.516, 0.8481, 0.636], ["O", 0.4212, 0.1103, 0.6444], ["O", 0.382, 0.2859, 0.5929], ["O", 0.9317, 0.7196, 0.9451], ["O", 0.8689, 0.4956, 0.5231], ["O", 0.1771, 0.6346, 0.9607], ["Hf", 0.1283, 0.3936, 0.662], ["Hf", 0.954, 0.4784, 0.5803], ["O", 0.5895, 0.6307, 0.5922], ["O", 0.3693, 0.3254, 0.5073], ["O", 0.6555, 0.6138, 0.5028], ["O", 0.2946, 0.8924, 0.7017], ["O", 0.6946, 0.3226, 0.5384], ["Hf", 0.6462, 0.2347, 0.7446], ["Hf", 0.8468, 0.1529, 0.8313], ["O", 0.1583, 0.8006, 0.6408], ["O", 0.7922, 0.5179, 0.6007], ["O", 0.6442, 0.6099, 0.9698], ["O", 0.9977, 0.2139, 0.8631], ["Hf", 0.5062, 0.0003, 0.599], ["Dy", 0.7034, 0.6632, 0.7484], ["Hf", 0.6688, 0.7637, 0.6236], ["O", 0.3363, 0.8843, 0.5006], ["O", 0.42, 0.6518, 0.6669], ["Hf", 0.4827, 0.7351, 0.817], ["O", 0.1755, 0.4817, 0.8841], ["O", 0.5204, 0.2584, 0.7049], ["O", 0.2456, 0.1636, 0.7565], ["O", 0.5742, 0.1556, 0.4937], ["Hf", 0.5648, 0.8198, 0.9086], ["O", 0.347, 0.923, 0.5992], ["O", 0.8024, 0.8942, 0.7299], ["Hf", 0.0869, 0.1344, 0.7406], ["Hf", 0.7842, 0.9456, 0.5565], ["O", 0.7046, 0.8979, 0.9295], ["O", 0.532, 0.4328, 0.8614], ["Hf", 0.2334, 0.9262, 0.8766], ["O", 0.141, 0.8194, 0.558], ["Dy", 0.0552, 0.392, 0.8483], ["O", 0.7199, 0.7076, 0.6765], ["O", 0.8832, 0.6959, 0.7661], ["O", 0.7485, 0.5558, 0.8094], ["Hf", 0.2558, 0.1528, 0.645], ["O", 0.3273, 0.693, 0.5936], ["O", 0.0752, 0.9703, 0.8891], ["O", 0.9615, 0.9029, 0.6606], ["O", 0.9341, 0.1598, 0.7701]]}, "structure_after_r2scan": {"lattice_angstrom": [[11.81, 0.0, 0.0], [0.0, 11.81, 0.0], [0.0, 0.0, 31.049]], "sites_fractional": [["In", 0.9724, 0.9709, 0.4746], ["In", 0.2328, 0.232, 0.4685], ["In", 0.0081, 0.5184, 0.4801], ["In", 0.2407, 0.7559, 0.4649], ["In", 0.4843, 0.986, 0.4908], ["In", 0.7203, 0.2262, 0.4815], ["In", 0.4373, 0.4829, 0.4889], ["In", 0.7382, 0.7431, 0.4691], ["P", 0.1145, 0.3782, 0.4292], ["P", 0.3689, 0.1068, 0.4296], ["P", 0.107, 0.8748, 0.4227], ["P", 0.3731, 0.6186, 0.4296], ["P", 0.6079, 0.3782, 0.4352], ["P", 0.8662, 0.1258, 0.4329], ["P", 0.6083, 0.8799, 0.4314], ["P", 0.8748, 0.6209, 0.4274], ["In", 0.994, 0.2474, 0.3814], ["In", 0.2451, 0.9977, 0.3792], ["In", 0.9913, 0.7414, 0.3776], ["In", 0.2458, 0.4956, 0.3804], ["In", 0.4955, 0.2466, 0.3843], ["In", 0.7434, 0.9977, 0.3825], ["In", 0.5, 0.7483, 0.3811], ["In", 0.7393, 0.4911, 0.3837], ["P", 0.125, 0.125, 0.3328], ["P", 0.375, 0.375, 0.3328], ["P", 0.125, 0.625, 0.3328], ["P", 0.375, 0.875, 0.3328], ["P", 0.625, 0.125, 0.3328], ["P", 0.875, 0.375, 0.3328], ["P", 0.625, 0.625, 0.3328], ["P", 0.875, 0.875, 0.3328], ["In", 0.0, 0.0, 0.2853], ["In", 0.25, 0.25, 0.2853], ["In", 0.0, 0.5, 0.2853], ["In", 0.25, 0.75, 0.2853], ["In", 0.5, 0.0, 0.2853], ["In", 0.75, 0.25, 0.2853], ["In", 0.5, 0.5, 0.2853], ["In", 0.75, 0.75, 0.2853], ["P", 0.125, 0.375, 0.2377], ["P", 0.375, 0.125, 0.2377], ["P", 0.125, 0.875, 0.2377], ["P", 0.375, 0.625, 0.2377], ["P", 0.625, 0.375, 0.2377], ["P", 0.875, 0.125, 0.2377], ["P", 0.625, 0.875, 0.2377], ["P", 0.875, 0.625, 0.2377], ["In", 0.0, 0.25, 0.1902], ["In", 0.25, 0.0, 0.1902], ["In", 0.0, 0.75, 0.1902], ["In", 0.25, 0.5, 0.1902], ["In", 0.5, 0.25, 0.1902], ["In", 0.75, 0.0, 0.1902], ["In", 0.5, 0.75, 0.1902], ["In", 0.75, 0.5, 0.1902], ["P", 0.125, 0.125, 0.1426], ["P", 0.375, 0.375, 0.1426], ["P", 0.125, 0.625, 0.1426], ["P", 0.375, 0.875, 0.1426], ["P", 0.625, 0.125, 0.1426], ["P", 0.875, 0.375, 0.1426], ["P", 0.625, 0.625, 0.1426], ["P", 0.875, 0.875, 0.1426], ["In", 0.0036, 0.9937, 0.0917], ["In", 0.2558, 0.2483, 0.0911], ["In", 0.0059, 0.4956, 0.0938], ["In", 0.25, 0.7536, 0.0936], ["In", 0.5054, 0.9967, 0.091], ["In", 0.7631, 0.2374, 0.0972], ["In", 0.5019, 0.4953, 0.0987], ["In", 0.7576, 0.7523, 0.0944], ["P", 0.137, 0.3795, 0.0404], ["P", 0.3844, 0.127, 0.0379], ["P", 0.1406, 0.879, 0.0388], ["P", 0.3849, 0.6224, 0.0512], ["P", 0.6302, 0.3674, 0.0563], ["P", 0.8722, 0.1131, 0.0461], ["P", 0.6491, 0.8852, 0.0436], ["P", 0.8955, 0.6356, 0.048], ["In", 0.0066, 0.2356, 0.0029], ["In", 0.2436, 0.0243, 0.985], ["In", 0.051, 0.7256, 0.9918], ["In", 0.272, 0.517, 0.9955], ["In", 0.5411, 0.242, 0.9987], ["In", 0.7584, 0.0042, 0.9789], ["In", 0.5343, 0.7291, 0.01], ["In", 0.7425, 0.5116, 0.0171], ["Hf", 0.6826, 0.504, 0.5442], ["Hf", 0.7526, 0.303, 0.9345], ["O", 0.2662, 0.9841, 0.818], ["O", 0.5936, 0.3655, 0.7873], ["Hf", 0.5509, 0.5186, 0.9213], ["Hf", 0.4922, 0.2747, 0.6457], ["O", 0.7713, 0.1124, 0.5441], ["O", 0.242, 0.2906, 0.6837], ["O", 0.3529, 0.4504, 0.7467], ["Hf", 0.6686, 0.9738, 0.7692], ["O", 0.3688, 0.3061, 0.8091], ["O", 0.512, 0.45, 0.5515], ["O", 0.8195, 0.9781, 0.8037], ["O", 0.5712, 0.1655, 0.5952], ["O", 0.7458, 0.262, 0.8719], ["O", 0.1186, 0.0758, 0.6797], ["Hf", 0.89, 0.6354, 0.8278], ["Hf", 0.7566, 0.2286, 0.5928], ["O", 0.7209, 0.4717, 0.8998], ["O", 0.1419, 0.2473, 0.5275], ["O", 0.1664, 0.0652, 0.5937], ["O", 0.8549, 0.3502, 0.8077], ["O", 0.942, 0.9784, 0.5744], ["Hf", 0.923, 0.8677, 0.7728], ["Hf", 0.7019, 0.4087, 0.8366], ["O", 0.1357, 0.6462, 0.4997], ["Hf", 0.4535, 0.5358, 0.7078], ["Hf", 0.8559, 0.5742, 0.9222], ["O", 0.8299, 0.8804, 0.5012], ["O", 0.048, 0.7714, 0.7311], ["O", 0.9062, 0.2321, 0.9464], ["O", 0.684, 0.1412, 0.7966], ["O", 0.5914, 0.9327, 0.5494], ["Hf", 0.9868, 0.825, 0.6018], ["Hf", 0.2297, 0.3657, 0.5634], ["O", 0.3813, 0.5256, 0.9381], ["O", 0.8363, 0.4409, 0.9668], ["O", 0.1145, 0.135, 0.9646], ["O", 0.9532, 0.797, 0.8309], ["O", 0.8016, 0.6902, 0.8799], ["O", 0.6562, 0.3284, 0.635], ["Hf", 0.4902, 0.2414, 0.542], ["Hf", 0.3007, 0.2853, 0.7529], ["O", 0.8272, 0.1374, 0.6392], ["Hf", 0.4417, 0.4565, 0.8092], ["O", 0.085, 0.4676, 0.5429], ["O", 0.1222, 0.524, 0.7033], ["O", 0.4436, 0.86, 0.8606], ["O", 0.0961, 0.0404, 0.5155], ["Dy", 0.8795, 0.8625, 0.8974], ["O", 0.1994, 0.4829, 0.6134], ["O", 0.3106, 0.5206, 0.5451], ["Hf", 0.0075, 0.6047, 0.7365], ["Hf", 0.9986, 0.0987, 0.9138], ["O", 0.9507, 0.4357, 0.641], ["O", 0.5587, 0.6708, 0.889], ["O", 0.6788, 0.079, 0.7132], ["Hf", 0.1657, 0.6315, 0.5638], ["O", 0.4559, 0.8043, 0.9598], ["O", 0.3081, 0.9851, 0.9271], ["O", 0.8759, 0.5003, 0.7214], ["O", 0.914, 0.2848, 0.5729], ["Hf", 0.3431, 0.9684, 0.7631], ["O", 0.6875, 0.949, 0.6256], ["O", 0.1304, 0.2676, 0.6099], ["O", 0.5002, 0.0245, 0.7644], ["O", 0.9195, 0.9767, 0.9543], ["O", 0.2183, 0.7511, 0.88], ["Hf", 0.889, 0.3348, 0.7444], ["Hf", 0.2289, 0.9518, 0.548], ["O", 0.3715, 0.5938, 0.8412], ["O", 0.6144, 0.8079, 0.7867], ["O", 0.1404, 0.2932, 0.7757], ["O", 0.4464, 0.4437, 0.6495], ["Hf", 0.7902, 0.0006, 0.6721], ["O", 0.366, 0.8023, 0.7743], ["O", 0.0146, 0.284, 0.7035], ["Hf", 0.3289, 0.8018, 0.6465], ["O", 0.5064, 0.5999, 0.7715], ["O", 0.8078, 0.7938, 0.5901], ["O", 0.6158, 0.5151, 0.7079], ["O", 0.4029, 0.0791, 0.5466], ["O", 0.0395, 0.9822, 0.7498], ["O", 0.0199, 0.5424, 0.7943], ["O", 0.585, 0.3624, 0.9515], ["Hf", 0.2599, 0.5957, 0.8951], ["O", 0.6806, 0.1653, 0.9676], ["O", 0.7447, 0.3069, 0.7177], ["O", 0.004, 0.6442, 0.5886], ["Hf", 0.1009, 0.9004, 0.6932], ["Hf", 0.4198, 0.5557, 0.5996], ["Dy", 0.7539, 0.4736, 0.6662], ["Hf", 0.0388, 0.1524, 0.5657], ["O", 0.8564, 0.0494, 0.8802], ["O", 0.943, 0.5149, 0.8743], ["O", 0.5019, 0.8473, 0.6375], ["O", 0.4056, 0.1113, 0.6454], ["O", 0.3688, 0.2887, 0.5944], ["O", 0.9354, 0.7155, 0.9439], ["O", 0.853, 0.4867, 0.5207], ["O", 0.1691, 0.6188, 0.9587], ["Hf", 0.1088, 0.3985, 0.6628], ["Hf", 0.937, 0.4765, 0.5792], ["O", 0.5698, 0.6331, 0.5942], ["O", 0.3549, 0.3215, 0.5083], ["O", 0.6495, 0.6257, 0.5043], ["O", 0.2766, 0.8972, 0.6998], ["O", 0.675, 0.3205, 0.5392], ["Hf", 0.6174, 0.2274, 0.747], ["Hf", 0.8437, 0.1523, 0.8304], ["O", 0.1394, 0.8062, 0.6407], ["O", 0.7743, 0.5202, 0.5975], ["O", 0.6305, 0.6015, 0.9749], ["O", 0.9969, 0.21, 0.8603], ["Hf", 0.4923, 0.9994, 0.6005], ["Dy", 0.6874, 0.6584, 0.749], ["Hf", 0.6549, 0.761, 0.6238], ["O", 0.3266, 0.883, 0.5012], ["O", 0.4001, 0.6557, 0.6685], ["Hf", 0.4648, 0.7366, 0.815], ["O", 0.1789, 0.468, 0.8738], ["O", 0.4783, 0.262, 0.7109], ["O", 0.2599, 0.1184, 0.7439], ["O", 0.5621, 0.1534, 0.4947], ["Hf", 0.5461, 0.8262, 0.9101], ["O", 0.3346, 0.9216, 0.5988], ["O", 0.7869, 0.8948, 0.7284], ["Hf", 0.0813, 0.1519, 0.7399], ["Hf", 0.7693, 0.9466, 0.5566], ["O", 0.6966, 0.8947, 0.9268], ["O", 0.5382, 0.4401, 0.8621], ["Hf", 0.2414, 0.9161, 0.8758], ["O", 0.1271, 0.8191, 0.5577], ["Dy", 0.0554, 0.3812, 0.8374], ["O", 0.7137, 0.6892, 0.6736], ["O", 0.8657, 0.7005, 0.765], ["O", 0.7426, 0.5583, 0.809], ["Hf", 0.2379, 0.1523, 0.6444], ["O", 0.3101, 0.6908, 0.5942], ["O", 0.0824, 0.9645, 0.8897], ["O", 0.9433, 0.906, 0.6593], ["O", 0.9288, 0.1738, 0.7693]]}, "definitions": "The barrier for holes is the channel's valence edge less the insulator's, and that for electrons is the insulator's conduction edge less the channel's. By our own rule, the glass's valence edge passes over one filled level for every 20 anions, which in oxides usually puts it 0.2 to 0.7 eV under the highest, and with nitrogen can put it further. Its conduction edge passes over up to as many empty levels that are spread over fewer than ten atoms.", "run_times": ["r²SCAN and HSE06 on the channel's crystal in our DFT code (8 atoms): 28 s on 16 vCPUs (AMD EPYC).", "melt, quench and vibrations of the glass with PET-MAD, 6 runs (103 atoms): 875 to 1,876 s each on 4 vCPUs (AMD EPYC, Intel Xeon).", "r²SCAN relaxation of the glass in our DFT code, 6 runs (103 atoms): 170 to 494 s each on 16 vCPUs (AMD EPYC, Intel Xeon).", "levels of the glass in our DFT code, once with HSE06 and twice with dielectric-dependent PBE0, 6 runs (103 atoms): 437 to 1,045 s each on 16 vCPUs (AMD EPYC, Intel Xeon).", "melt and quench of the insulator on the channel with PET-MAD, 10 runs (230 atoms): 930 to 1,713 s each on 16 vCPUs (AMD EPYC, Intel Xeon).", "r²SCAN relaxation of the stack in our DFT code, 10 runs (230 atoms): 252 to 685 s each on 16 vCPUs (AMD EPYC, Intel Xeon)."]}